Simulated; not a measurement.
{"formula": "Tl2Hg3S4", "space_group": "C2/c", "property": "relaxed structure and ground state", "method": {"name": "r²SCAN", "program": "ABINIT 10.8.3", "in_general": "The crystal is relaxed with density functional theory in ABINIT, a plane-wave PAW code, using r²SCAN, a meta-GGA functional, with spin. DFT starts from a learned potential's guess (PET-MAD or PET-OMat) where that lies near the starting structure, and from the starting structure too where the guess goes far. A few collinear magnetic orders are tried wherever a moment survives, and the relaxation keeps the starting symmetry unless such an order lowers it. All this is at 0 K, for perfectly ordered crystals, without zero-point energy, spin–orbit coupling, a Hubbard U or long-range dispersion forces. ABINIT's PAW files are the JTH set, which was made with PBE.", "caveats": ["Spin–orbit coupling, which is left out, may narrow this gap. In our tests on 202 insulators with thallium, pooled over methods from PBE and r²SCAN to hybrids and G₀W₀, it took 0.15 eV off the gap in the median, and up to 1.0."]}, "values": {"volume_Å3_per_atom": 26.91, "density_g_per_cm3": 7.81, "formation_energy_eV_per_atom": -0.309, "band_gap_eV": 1.84, "least_direct_gap_eV": 2.1, "magnetic_order": "none"}, "structure": {"cell": {"a": 11.794, "b": 6.751, "c": 13.316, "beta": 114}, "sites": [["Tl", "8f", 0.1816, 0.0739, 0.0552], ["Hg", "4e", 0, 0.1181, 0.25], ["Hg", "8f", 0.0584, 0.3923, 0.6527], ["S", "8f", 0.082, 0.3429, 0.4231], ["S", "8f", 0.1766, 0.1181, 0.7518]], "relaxed_in": "r²SCAN", "starting_structure": "a measured one from the Crystallography Open Database", "before_relaxation": {"space_group": "C2/c", "cell": {"a": 11.493, "b": 6.695, "c": 12.937, "beta": 114.98}, "sites": [["Tl", "8f", 0.174, 0.0785, 0.0494], ["Hg", "4e", 0, 0.1252, 0.25], ["Hg", "8f", 0.0616, 0.3869, 0.6522], ["S", "8f", 0.0871, 0.3527, 0.4256], ["S", "8f", 0.1787, 0.1093, 0.7566]]}}, "measured": ["Measured at an unlisted temperature: a = 11.493 Å, b = 6.695 Å, c = 12.937 Å and β = 114.98° (Johnsen et al., Chemistry of Materials, 2011; COD 4000817). The relaxed volume is 7.3% larger. In the measured cell, the relaxed fractional coordinates put every atom within 0.10 Å of its measured place."], "notes_on_the_results": {"notes": ["Relaxed Tl₂Hg₃S₄: space group C2/c, 18 atoms in the primitive cell, 26.91 Å³ per atom, 7.81 g/cm³", "Neighbours: Tl has 4 S at 2.94 to 3.27 Å and 1 Tl at 3.51 Å [TlS₄, all to one side, with angles of 74 to 161°; 1 more S at 3.71 Å]. Hg1 has 4 S (2 at 2.60 and 2 at 2.62 Å) [HgS₄ tetrahedron, angles 105 to 112°]. Hg2 has 4 S (2 at 2.37, 1 at 3.20 and 1 at 3.24 Å, the nearest two 168° apart) [HgS₄, with angles of 84 to 168°]. S1 has 3 Hg (1 at 2.37, 1 at 2.60 and 1 at 3.20 Å, the nearest two 97° apart) and 2 Tl at 3.10 and 3.27 Å. S2 has 3 Hg (1 at 2.37, 1 at 2.62 and 1 at 3.24 Å, the nearest two 101° apart) and 2 Tl at 2.94 and 3.20 Å. The shortest Hg–Hg distance is 3.39 Å and Tl–Hg 3.73 Å.", "Formation energy: −0.309 eV per atom, from hcp Tl (space group P6_3/mmc), solid Hg (space group R-3m) and orthorhombic S₈ (space group Fddd).", "Magnetism: no moments survive from a start with parallel spins.", "Band gap (r²SCAN): 1.84 eV, indirect, from the zone-boundary point k = (0.5, 0.5, 0) to Γ. The least direct gap is 2.10 eV, at Γ. Spin–orbit coupling, which is left out, may narrow this gap. In our tests on 202 insulators with thallium, pooled over methods from PBE and r²SCAN to hybrids and G₀W₀, it took 0.15 eV off the gap in the median, and up to 1.0. Here k is in the reciprocal axes of the conventional cell."]}, "run_times": {"this_calculation": ["ABINIT, r²SCAN single point (18 atoms, 15 k-points, spin-polarised, light settings): 19 min on 16 vCPUs (AMD EPYC).", "The learned potential PET-OMat, finite-difference Hessian to precondition DFT's relaxation, 2 runs (18 atoms): 8 to 10 s each on 4 vCPUs (AMD EPYC).", "ABINIT, r²SCAN relaxation, 2 runs (18 atoms): 64 min (50 k-points, 3 steps) and 66 min (15 k-points, 4 steps) on 16 vCPUs (AMD EPYC).", "ABINIT, r²SCAN single point with band energies (18 atoms, 24 k-points, bands at 97 k-points): 46 min on 16 vCPUs (AMD EPYC).", "Together these used 52 vCPU-hours."]}}